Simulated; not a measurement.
{"material": "amorphous Ta₄₂Hf₃₉Al₁₉ oxide", "nominal_atomic_percent": {"Al": 6.1, "Hf": 12.52, "O": 67.9, "Ta": 13.48}, "how_its_cells_were_made": "The learned potential PET-MAD-S 1.6 cooled 6 melts of about 102 atoms (starting temperature 4300 to 4500 K) at 95 to 99 K/ps, with its pressure corrected to DFT's, to 45% of their starting temperature, and then to 300 K in a few ps. VASP, in r²SCAN+rVV10 without spin, then relaxed each glass's atoms and volume at 0 K. Springs kept the hot anions from pairing. So fast a quench leaves more disorder than a real glass has, and the composition may really crystallise or unmix.", "cells": 6, "density": {"method": "The volume that VASP's r²SCAN+rVV10 gave after the learned potential's quench.", "known_error": "It was 4% from the measured density (root mean square) in 45 oxide glasses and dense films.", "g_per_cm3": 7.74}, "thermal_conductivity": {"method": "Calculated by the harmonic theory of Allen and Feldman, in r²SCAN+rVV10 without spin, by our plane-wave PAW DFT code. That relaxed each cell's atoms again at its volume, to 0.003 eV/Å, and found its force constants by perturbation theory, at 500 eV and Γ. They were interpolated to 4×4×4 wavevectors, with the long-ranged forces of the Born charges. A mode's diffusivity sums its couplings to the others by the heat flux, and we gave that sum's delta function a Gaussian's standard deviation of 1.1 to 1.2 meV, which is four spacings of the lower half of the modes. The modes have Bose–Einstein statistics, and the structure is frozen at every temperature. Anharmonicity, the long free paths of sound waves, any electrons' heat and a film's interfaces are left out.", "known_error": "It usually reads low, and it failed its check on films. For about 55 bulk oxide glasses at room temperature, it gave a median 0.8 of the measured value, and 0.65 to 1.1 for eight in ten. About a quarter of those were measured as diffusivities, which we multiplied by our own heat capacities. For 19 oxide and nitride films the median was 0.8 too, but that range was 0.5 to 1.6, and it predicted the changes between one laboratory's films no better than assuming none. In–Zn and In–Ga–Zn oxides read 0.45 to 0.75, and no oxide of Hf or Zr could be checked. Other temperatures are nearly unchecked, and the cold values can be much lower still, as Si₃N₄'s was at 100 K.", "numerical_tests": "In tests on three to fourteen oxide cells each, other k-points, a higher cutoff or HSE06 moved the value at 300 K by under 2%. Twice the atoms moved Al₂O₃'s by 2%, and SiO₂'s by −1 ± 8%. VASP's force constants, with our own sum, agreed within 3% in two cells.", "cautions": ["Some of these results are doubtful; see the notes after them."], "at_300_k_w_per_m_k": 0.741, "its_standard_error_over_the_cells": 0.01, "by_cell_at_300_k_w_per_m_k": {"1": 0.755, "2": 0.708, "3": 0.773, "4": 0.715, "5": 0.78, "6": 0.713}, "thermal_diffusivity_at_300_k_mm2_per_s": 0.312, "by_temperature_w_per_m_k": {"100 K": 0.367, "150 K": 0.502, "200 K": 0.605, "250 K": 0.683, "300 K": 0.741, "400 K": 0.817, "500 K": 0.862, "600 K": 0.889}, "notes_on_the_results": {"cautions": ["In cell 1, some interpolated modes away from Γ are imaginary, and are left out."]}}, "minimum_thermal_conductivity": {"method": "Cahill and Pohl's formula, for comparison, with the speeds of sound from Voigt's averages of VASP's r²SCAN+rVV10 elastic constants. For those a learned potential proposed how the ions follow a strain.", "known_error": "For about 75 oxides and nitrides, the value at 300 K was a median 1.0 times the measured one, and 0.7 to 1.6 for eight in ten. Such cells' Young's moduli average about a fifth under the measured ones, so the speeds are probably a tenth low.", "longitudinal_and_transverse_speeds_km_per_s": [4.54, 2.41], "at_300_k_w_per_m_k": 0.87, "at_high_temperature_w_per_m_k": 0.95}, "thermodynamics": {"method": "Our harmonic sums over the same r²SCAN+rVV10 modes of our DFT code, at constant volume.", "known_error": "They weren't checked against measurements. They leave out anharmonicity, expansion, the glass transition and the configurational entropy.", "heat_capacity_j_per_g_k": {"100 K": 0.127, "150 K": 0.189, "200 K": 0.239, "250 K": 0.277, "300 K": 0.306, "400 K": 0.345, "500 K": 0.368, "600 K": 0.382}, "vibrational_entropy_at_300_k_j_per_k_and_mole_of_atoms": 19.3, "zero_point_energy_mev_per_atom": 73.3}, "vibrations": {"method": "Our sums over the same harmonic r²SCAN+rVV10 modes and Allen–Feldman diffusivities of our DFT code, with the cells pooled. A participation ratio is 1 where all atoms share a mode's energy equally.", "known_error": "They weren't checked against measurements. In four cells of various glasses, VASP's wavenumbers agreed within about 5 cm⁻¹ (root mean square). So small a cell describes the lowest band poorly, and overstates a localised mode's participation ratio.", "columns": ["per cent of the modes", "their mean diffusivity in mm²/s", "per cent of the conductivity at 300 K", "their mean participation ratio at Γ", "per cent of the infrared intensity at Γ, by the Born charges of every cell"], "by_wavenumber_per_cm": {"0 to 100": [9.8, 0.516, 22.0, 0.23, 0.7], "100 to 200": [17.5, 0.332, 24.4, 0.3, 3.7], "200 to 300": [14.9, 0.283, 16.5, 0.37, 11.9], "300 to 400": [13.4, 0.272, 12.7, 0.35, 17.0], "400 to 500": [12.2, 0.232, 8.6, 0.29, 15.3], "500 to 600": [10.1, 0.236, 6.1, 0.24, 17.7], "600 to 700": [8.4, 0.264, 4.6, 0.24, 14.9], "700 to 800": [6.1, 0.299, 3.0, 0.23, 10.3], "800 to 900": [4.8, 0.257, 1.6, 0.17, 5.8], "900 to 1000": [2.7, 0.138, 0.4, 0.08, 2.5], "1000 to 1100": [0.2, 0.024, 0.0, 0.03, 0.2]}}, "dielectric_response": {"method": "Perturbation theory in r²SCAN+rVV10 by our DFT code, on a shifted 2×2×2 mesh, with the ions' part from the harmonic modes at Γ. One soft mode can dominate that part in a cell, so these are medians over every cell.", "known_error": "These weren't themselves checked against measurements. In 356 oxide cells both constants were a median 2% above those of a method in VASP, whose static constant erred by about 25% against measured oxides. That one was 1.6 to 1.8 times too high for five of nine films with much La or Zr, and only 0.4 to 0.6 of the four highest measured constants, those of Nb₂O₅, SrTa₂O₆, LaLuO₃ and a bismuth borate.", "electronic_dielectric_constant": 4.09, "static_dielectric_constant": 16.8, "mean_born_charges_e": {"Al": 3.17, "Hf": 5.03, "O": -2.36, "Ta": 5.76}}, "run_times": ["r²SCAN+rVV10 relaxation, perturbation theory with a field and Allen–Feldman sums in our DFT code, 6 runs (99 to 103 atoms): 681 to 854 s each on 16 vCPUs (AMD EPYC)."]}